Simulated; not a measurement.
{"formula": "SrYCuSe2S", "space_group": "Cmcm", "property": "spin–orbit splittings at the band edges", "method": {"name": "r²SCAN with spin–orbit coupling", "program": "dft", "known_error": "In our tests on 11 semiconductors with no atom heavier than tellurium, r²SCAN's split-off energies were typically 5% under the measured ones (in Carrier and Wei, arXiv:cond-mat/0403409), while its gaps are usually too narrow, and its spin splittings have had only one test against measurement (Sakano et al., arXiv:1205.3005)."}, "notes": ["The bands, and so the gap, were made self-consistent with spin–orbit coupling, with no atom moved.", "The crystal has an inversion, which with time reversal keeps every level twofold, so no band's spins are split.", "Coordinates of k are in the reciprocal axes of the conventional cell.", "The remaining notes are on the crystal's structure and ground state.", "r²SCAN puts Cu's and Ag's filled d levels too high, so such a compound's gap is typically 0.6 to 1.1 eV too narrow, and can close."], "structure": {"cell": {"a": 4.041, "b": 13.399, "c": 10.32}, "sites": [["Sr", "4c", 0, 0.2613, 0.25], ["Y", "4a", 0, 0, 0], ["Cu", "4c", 0, 0.5253, 0.25], ["Se", "8f", 0, 0.3586, 0.5661], ["S", "4c", 0, 0.9294, 0.25]], "relaxed_in": "r²SCAN", "starting_structure": "a calculated one from the Open Quantum Materials Database"}, "values": {"r²SCAN_gap_without_the_coupling_eV": 1.36, "r²SCAN_gap_with_the_coupling_eV": 1.34, "valence_top_at": "Γ", "conduction_bottom_at": "zone-boundary point k = (0, 1, 0)", "valence_split_off_energy_eV": 0.1, "valence_spin_splitting_meV": 0, "valence_spin_splitting_coefficient_α_eV_Å": 0, "conduction_spin_splitting_meV": 0, "conduction_spin_splitting_coefficient_α_eV_Å": 0}, "ground_state": {"method": "r²SCAN", "program": "dft", "energy_above_hull_meV_per_atom": 0, "magnetic_order": "none"}, "notes_on_the_results": {"notes": ["Without the coupling, the valence edge at Γ has three levels within 117 meV. With it, the second pair of levels there lies 60 meV lower than the first, and the third 165 meV lower. That fits one threefold level which the crystal field has split, with a split-off energy of 105 meV, though the levels' orbitals weren't examined.", "Without the coupling, the conduction edge isn't a threefold level that lies clear of the other bands, so it gets no split-off energy."]}, "run_times": {"this_property": ["r²SCAN+SOC single point with band energies (12 atoms, 48 k-points, with a search for the band edges over many further k-points): 14 s on 16 vCPUs (AMD EPYC)."]}}